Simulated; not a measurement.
{"property": "capture of carriers at a defect's level", "host": "silicon", "formula": "Si", "space_group": "Fd-3m", "defect": "C on a site of Si next to an interstitial Cl", "symbol": "C_Si–Cl_i", "level": "(0/-1)", "method": "Every value is calculated by DFT, and not measured, in our plane-wave PAW DFT code. Each is under its method's name: the screened hybrid HSE06; DD-r²SCAN, which is r²SCAN with a share of 1/ε∞ = 0.089 of unscreened exact exchange; the middle-range hybrid HISS; or plain r²SCAN, whose gap is too narrow. The cell has 216 sites, on r²SCAN's lattice, with a shifted 2×2×2 k-mesh and smooth cutoffs centred on 390 eV (HSE06, DD-r²SCAN, HISS and r²SCAN). Each charge's start came from a search of many sites, shapes and spins in r²SCAN and HSE06, on an earlier build. HSE06 relaxed those starts. To find two states that a downhill path joins, one charge's structure is then given the other charge and relaxed. Each method relaxed both states at those spins, and followed each along the line through the minima, with closed shells kept unpolarised. Lower electronic states were searched for at both minima's structures, and not at the other points. The points take a looser SCF tolerance than the default, which moved a test's energy by under 0.2 meV. Where the carrier leaves its orbital on the defect, the difference of the two curves is extended as a straight line. Levels have Kumagai and Oba's correction (Phys. Rev. B 89, 195205), and count from that method's own band edges. Cross-sections follow Alkauskas, Yan and Van de Walle (Phys. Rev. B 90, 075202), on each method's anharmonic curves. All take HSE06's electron–phonon coupling with the bands within 26 meV of the edge, uncorrected for the cell's charge, and a point charge's Sommerfeld factor at HSE06's harmonic mean mass. That analysis is by our own code. There is no spin–orbit coupling, dispersion term, vibrational entropy or narrowing of the gap by vibrations.", "lab_check": {"result": "This kind missed most of the marks that were set before it was compared with measurements. Only its levels passed. The figures are HSE06's, mostly for Si, Ge and GaN, and no gate oxide or silicon nitride was checked.", "levels": "Passed in HSE06 and DD-r²SCAN, and missed in the other two. 55 of 57 were found, and missed by 0.13 eV on average (10% of the gap), and by up to 0.67. DD-r²SCAN's missed by 0.13, HISS's by 0.18 and r²SCAN's by 0.28. Differences within a host missed by 0.14 eV, which is 90% of their mean size, though those over 0.2 eV had the right sign in 93% of pairs. The only three in oxides (Ga₂O₃ and ZnO) were all about 0.4 eV too shallow (34 to 71% of their depth). HSE06's gaps of GaN and AlN are 8% too narrow, and the other hybrids' 5 to 16% too wide. Oxides' gaps may be further off.", "relaxation_energies": "Missed. 20 were too large by 0.17 eV on average (53% of the measured mean), as an offset and not a factor, and the other hybrids' were larger still. In GaN about 0.07 eV of that comes from how the measured ones are defined. Changes within a host were good to 28%, and those over 0.1 eV had the right sign in 96% of pairs. Ten phonon energies were 37% too low, largely as they leave out the ions beyond the cell.", "light": "Missed. All 16 energies were too low, by 0.45 eV on average (17%; DD-r²SCAN's missed by 12% and HISS's by 11%) and by up to 1.3 in ZnO, though changes over 0.2 eV within a host all had the right sign. Ten widths in GaN were within 11% on average, but their order was unreliable.", "cross_sections": "Missed badly. 30 of 44 got a value. The 16 that release under three times their relaxation energy were off by a median factor of 10, and by up to 10⁵. The other 14 were off by a median factor of about 6,000, and by up to 10¹⁰ or more, nearly all too low, as were all 7 at attractive centres.", "barriers": "Missed. The cross-sections' own had a value for only 11, which missed by 0.02 eV on average, or as much as their size. Of the 16 classical barriers on the curves, 8 were under 0.1 eV, and the rest were 0.12 to 2.3 eV. So a high barrier or a small cross-section here doesn't show that the real capture is slow."}, "known_error": "A random sample, of 69 levels of 25 defects, was repeated in HSE06 in a cell about twice as large, at one k-point. In gaps over 2 eV the levels moved by 0.3% of the gap on average, the relaxation energies by 1.5% of their mean and the barriers by 5% of theirs. In narrower gaps those were 1.3%, 7% and 27%, the last mostly in a few cases. Cross-sections typically moved under twofold, but at worst by over 10⁵ (in Ge). By the later, fuller set of those repeats, about one in nine distances between the minima, and one in seven Huang–Rhys factors, moved by 10% or more. Searching 26 crossings in all coordinates changed their barriers by about 20% of their mean, and lowered 5 by over 0.1 eV. In a small cell, VASP's HSE06 repeated 172 sums of the two relaxation energies to 0.3% of their mean in the wider gaps, and to 0.5% in the narrower. In one more it ended in another electronic state, and was 55% higher. A barrier that rests on an extended curve is rough. Searching 61 defects again, with three times the random moves, found a lower state at 7 of their 183 stable charges (4%).", "definitions": "Q is the mass-weighted distance along the straight line from the higher charge's minimum (x = 0) to the lower's (x = 1). A charge's relaxation energy is its energy at the other's structure above its own minimum. Its phonon energy is from the cell's curvature along Q about that minimum, and its Huang–Rhys factor counts the phonons in its relaxation. A barrier on the curves is the least classical energy at which the two states meet, with the carrier at its band's edge. Tunnelling or a crossing off the line can make a real activation energy far lower, and a repulsive centre's field adds to it. Marcus's is (released − λ)²/4λ, for the mean relaxation energy λ, where the two are within twofold. A capture is inverted if it releases more than the final charge's relaxation energy. Light's energies are vertical ones, between the level and that band's edge. They're given where they lie in the gap and both charges keep the carrier on the defect, and don't show that it glows. A width is at half height, for a Gaussian. It takes one vibration along the line for all those in the cell, and so is narrower than they would give wherever soft and stiff ones both take part. A cross-section is for direct capture by many phonons alone, into one final structure, and is the coefficient over √(3kT/m), with the density-of-states mass. It leaves out capture through excited or hydrogen-like states, other vibrations, Auger capture and light, so a real one can be far larger. The carrier is taken to be in its band, though many oxides trap holes by themselves. A host's atom between the sites, with an empty site beside it, has sometimes just swung aside by about 1 Å, with its bonds whole. A small v is a vacancy.", "notes_with_values_in_HSE06_unless_they_name_another_method": ["Some of these results are doubtful; see the notes after them."], "band_gap_eV": {"HSE06": 1.14, "DD-r²SCAN": 1.15, "HISS": 1.42, "r²SCAN": 0.77}, "level_above_valence_band_eV": {"HSE06": 1.0, "DD-r²SCAN": 1.01, "HISS": 1.34, "r²SCAN": 0.75}, "distance_between_the_minima_u½Å": {"HSE06": 3.38, "DD-r²SCAN": 2.73, "HISS": 2.91, "r²SCAN": 2.88}, "longest_move_of_an_atom_Å": {"HSE06": 0.51, "DD-r²SCAN": 0.4, "HISS": 0.43, "r²SCAN": 0.43}, "states": [{"charge": 0, "net_spin_μB": 1, "structure_in_HSE06": "One Cl lies between the sites, with 1 Si at 2.07 Å and 1 C at 2.34 Å. One C lies between the sites, with 3 Si at 1.91 to 1.94 Å and 1 Cl at 2.34 Å. A 4-fold site of Si is empty, 1.30 Å from the Cl and 1.08 Å from the C. Those two atoms are 2.34 Å apart.", "relaxation_energy_eV": {"HSE06": 0.22, "DD-r²SCAN": 0.2, "HISS": 0.25, "r²SCAN": 0.18}, "phonon_energy_meV": {"HSE06": 14, "DD-r²SCAN": 16, "HISS": 16, "r²SCAN": 14}, "Huang_Rhys_factor": {"HSE06": 16.0, "DD-r²SCAN": 13.0, "HISS": 15.0, "r²SCAN": 13.0}}, {"charge": -1, "net_spin_μB": 0, "structure_in_HSE06": "One Cl lies between the sites, with 1 Si at 2.04 Å and 1 C at 2.49 Å. One C lies between the sites, with 3 Si at 1.89 Å. A 4-fold site of Si is empty, 1.19 Å from the Cl and 1.30 Å from the C. Those two atoms are 2.49 Å apart.", "relaxation_energy_eV": {"HSE06": 0.26, "DD-r²SCAN": 0.24, "HISS": 0.29, "r²SCAN": 0.2}, "phonon_energy_meV": {"HSE06": 16, "DD-r²SCAN": 18, "HISS": 19, "r²SCAN": 17}, "Huang_Rhys_factor": {"HSE06": 16.0, "DD-r²SCAN": 13.0, "HISS": 16.0, "r²SCAN": 12.0}}], "electron_capture": {"reaction": "C_Si–Cl_i(0) + e⁻ → C_Si–Cl_i(-1)", "centre": "neutral", "energy_released_eV": {"HSE06": 0.14, "DD-r²SCAN": 0.14, "HISS": 0.08, "r²SCAN": 0.02}, "barrier_on_the_curves_eV": {"HSE06": 0.02, "DD-r²SCAN": 0.01, "HISS": 0.04, "r²SCAN": 0.04}, "Marcus's_barrier_eV": {"HSE06": 0.01, "DD-r²SCAN": 0.01, "HISS": 0.03, "r²SCAN": 0.04}, "absorbed_light_that_frees_the_carrier_eV": {"HSE06": 0.36, "DD-r²SCAN": 0.34, "HISS": 0.33, "r²SCAN": 0.2}, "direct_multiphonon_cross_section_at_300_K_cm²": {"HSE06": 9.1e-16, "DD-r²SCAN": 9.1e-16, "HISS": 2.1e-16, "r²SCAN": 1.6e-16}, "its_range_among_the_hybrids_in_decades": 0.6, "in_HSE06": {"coupling_eV_per_u½Å": 0.0063, "coupling_taken_at": "C_Si–Cl_i(-1)", "Sommerfeld_factor_at_300_K": 1.0, "coefficient_at_300_K_cm³_per_s": 1.9e-08, "cross_section_cm²": {"150 K": 9.6e-16, "450 K": 7.6e-16}, "its_activation_energy_near_300_K_eV": -0.01}}, "hole_capture": {"reaction": "C_Si–Cl_i(-1) + h⁺ → C_Si–Cl_i(0)", "centre": "attractive", "energy_released_eV": {"HSE06": 1.0, "DD-r²SCAN": 1.01, "HISS": 1.34, "r²SCAN": 0.75}, "barrier_rests_on_an_extended_curve_in": "HSE06, DD-r²SCAN and r²SCAN", "barrier_on_the_curves_eV": {"HSE06": 1.78, "DD-r²SCAN": 1.7, "HISS": "not found, as too few points count", "r²SCAN": 1.1}, "Marcus's_barrier_eV": {"HSE06": 0.59, "DD-r²SCAN": 0.71, "HISS": 1.06, "r²SCAN": 0.42}, "emitted_light_eV": {"HSE06": 0.78, "DD-r²SCAN": 0.81, "HISS": 1.09, "r²SCAN": 0.57}, "its_width_at_0_K_eV": {"HSE06": 0.11, "DD-r²SCAN": 0.12, "HISS": 0.14, "r²SCAN": 0.11}, "doubts_on_the_cross_section": "In HSE06 the capture releases over three times its relaxation energy, where one vibration gives far too little, and other routes usually take over. An attractive centre often captures much faster through its hydrogen-like states.", "direct_multiphonon_cross_section_at_300_K_cm²": {"HSE06": "under 1e-24", "DD-r²SCAN": "under 1e-24", "r²SCAN": 4.5e-24}, "in_HSE06": {"coupling_eV_per_u½Å": 0.025, "coupling_taken_at": "C_Si–Cl_i(-1)", "Sommerfeld_factor_at_300_K": 6.9}}, "agreement_between_methods": {"the_level_lies": {"in the gap's upper half": "HSE06, DD-r²SCAN, HISS and r²SCAN"}, "the_lower_barrier_on_the_curves_is": {"the electron's": "HSE06, DD-r²SCAN and r²SCAN"}, "the_electron's_capture_is": {"not inverted": "HSE06, DD-r²SCAN, HISS and r²SCAN"}, "the_hole's_capture_is": {"inverted": "HSE06, DD-r²SCAN, HISS and r²SCAN"}, "range_of_λ_among_the_hybrids_as_percent_of_its_mean": 20}, "atoms_in_HSE06": {"orbital_that_takes_the_carrier": "By Löwdin's projections at x = 0.4 and one k-point, which can make like atoms differ, it has 50% on C1 (mostly p), and 6% on the half of the atoms that is furthest from the defect.", "bonds_and_near_distances_that_change_most_Å_from_0_to_-1": ["Si3–C1 1.937 → 1.890", "Si2–C1 1.937 → 1.890", "Si6–Si1 2.327 → 2.300", "Si4–Cl1 2.068 → 2.043", "Si1–C1 1.912 → 1.890", "Si8–Si7 2.323 → 2.306"], "columns": "atom | place at x = 0, in Å from the defect's middle | move to x = 1, in Å | moments at x = 0 and 1, in μB", "nearest_atoms": ["C1 | 0.49 -0.72 -0.72 | 0.15 -0.12 -0.12 | 0.48 0.00", "Cl1 | -0.38 0.81 0.81 | -0.41 -0.21 -0.21 | 0.09 0.00", "Si1 | -1.13 -1.44 -1.44 | 0.09 -0.01 -0.01 | 0.04 0.00", "Si2 | 1.25 -1.47 0.90 | 0.00 0.02 -0.05 | 0.03 0.00", "Si3 | 1.25 0.90 -1.47 | 0.00 -0.05 0.02 | 0.03 0.00", "Si4 | -1.95 1.77 1.77 | -0.02 0.01 0.01 | 0.04 0.00", "Si5 | -0.20 2.86 2.86 | 0.02 -0.04 -0.04 | 0.01 0.00", "Si6 | -0.04 -2.89 -2.89 | 0.01 -0.01 -0.01 | 0.03 0.00", "Si7 | -2.98 2.77 -0.05 | -0.03 0.04 0.03 | 0.00 0.00", "Si8 | -4.30 4.11 1.32 | -0.03 0.03 0.01 | 0.00 0.00"]}, "curves_in_HSE06": {"columns": "x | Q in u½Å | the cell's energy in eV above its own minimum, of C_Si–Cl_i(0) | of C_Si–Cl_i(-1). Brackets mark a point that the curve leaves out, as one charge's electrons are changing their state there or before it, and a dash one that wasn't obtained.", "points": ["-2.36 | -7.99 | 2.497 | –", "-1.77 | -6.00 | 1.338 | (1.817)", "-1.18 | -4.00 | 0.542 | 1.030", "-0.59 | -2.00 | 0.118 | 0.549", "0.00 | 0.00 | 0.000 | 0.263", "0.20 | 0.68 | 0.010 | 0.182", "0.40 | 1.35 | 0.039 | 0.110", "0.60 | 2.03 | 0.084 | 0.052", "0.80 | 2.71 | 0.145 | 0.014", "1.00 | 3.38 | 0.225 | 0.000", "1.59 | 5.38 | 0.619 | 0.146", "2.18 | 7.36 | 1.322 | 0.620", "2.74 | 9.27 | 2.329 | 1.404", "3.33 | 11.27 | (3.663) | 2.658"]}, "host_crystal": {"primitive_cell_Å": ["0.0000 2.7221 -2.7221", "-2.7221 -2.7221 0.0000", "0.0000 2.7221 2.7221"], "supercell_matrix": [[-3, -6, -3], [-3, 0, 3], [-3, 0, -3]], "nearest_image_Å": 16.3, "means_over_directions_in_HSE06": {"optical_permittivity": 11.22, "static_permittivity": 11.2}, "masses_of_one_band_and_valley_in_HSE06": {"electron": {"density_of_states": 0.32, "harmonic_mean": 0.26}, "hole": {"density_of_states": 0.57, "harmonic_mean": 0.22}}}, "notes_on_the_results": {"notes_with_values_in_HSE06_unless_they_name_another_method": ["This C_Si–Cl_i(0) lies 0.11 eV above the lowest that was found at that charge, and so is metastable. The level between the two charges' lowest states is at 1.12 eV from the valence band's edge.", "In C_Si–Cl_i(0), C has left its site.", "In C_Si–Cl_i(-1), C has left its site."]}, "run_times": ["HSE06 relaxation and search for lower electronic states in our DFT code, 4 runs (217 atoms): 39 to 49 s each on one H100.", "HSE06 in our DFT code: both charges' relaxations, the points of both curves, and the searches for lower electronic states (217 atoms): 409 s on one H100.", "HSE06 relaxation of the perfect supercell, and band edges in the primitive cell, in our DFT code (216 atoms): 16 s on one H200.", "HSE06 electron–phonon couplings with the band edges in our DFT code (217 atoms): 133 s on one H100.", "DD-r²SCAN in our DFT code: both charges' relaxations, the points of both curves, and the searches for lower electronic states (217 atoms): 556 s on one H100.", "DD-r²SCAN relaxation of the perfect supercell, and band edges in the primitive cell, in our DFT code (216 atoms): 20 s on one H200.", "HISS in our DFT code: both charges' relaxations, the points of both curves, and the searches for lower electronic states (217 atoms): 447 s on one H100.", "HISS relaxation of the perfect supercell, and band edges in the primitive cell, in our DFT code (216 atoms): 29 s on one H200.", "r²SCAN in our DFT code: both charges' relaxations, the points of both curves, and the searches for lower electronic states (217 atoms): 3,288 s on 32 vCPUs (AMD EPYC 9755).", "r²SCAN relaxation of the perfect supercell, and band edges in the primitive cell, in our DFT code (216 atoms): 44 s on 32 vCPUs (AMD EPYC)."]}